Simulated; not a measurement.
{"material": "amorphous Ta₅₉Al₄₁ oxide", "family": "optical oxide films and glasses", "design": {"base": "Ta", "second": "Al", "second_percent": 41, "third": null, "third_percent": 0, "fourth": null, "fourth_percent": 0}, "nominal_atomic_percent": {"Al": 13.27, "O": 67.64, "Ta": 19.09}, "method": "One cell of this glass, which learned potentials quenched from the melt and DFT then relaxed. One cell's values scatter about the glass's. Springs kept the hot anions from pairing. So fast a quench leaves more disorder than a real glass has, and the composition may really crystallise or unmix. VASP then calculated the cells in r²SCAN+rVV10 at one k-point, without spin. A cell counts as relaxed if no force is over 0.15 eV/Å. A learned potential proposes how the ions follow a strain or a field, and directions in which it slides are pinned. That can leave one cell's modulus a fifth too high. The moduli are Voigt's averages, an upper bound. Neighbours are counted within 1.32 times the cation's usual distance to its three nearest anions, and their means are over the cations. The mean bond length averages each kind of bond's median. The formation energy is from the elements' crystals and molecules, whose runs had their own cutoff and k-meshes, with no correction. The electrons' responses are plain r²SCAN's. The spectrum is of independent electrons on a finer mesh, with the empty bands raised by HSE06's shift. Tauc's line is fitted where α is 30,000 to 200,000 per cm, and no gap is given where it ends well below the cells' lowest transitions. The index is at 633 nm, from ε∞ in a finite field, with that spectrum's dispersion.", "check_against_measurements": {"summary": "Against measurements on dense films and bulk glasses of oxides and oxynitrides, this method's mean error, and its root-mean-square error in a change, were: density 1% low and 5% (45 cases); Young's modulus 18% low and 21% (29 cases); index 1% high and 3% (34 cases); dielectric constant κ 3% low and 37% (76 cases); Tauc gap 13% low and 23% (31 cases, and 1 with no value). Over amorphous materials of all sorts, they were 1% high and 2% for 50 bond lengths, and 1% high and 13% for 53 coordination numbers. No formation energy or thermal conductivity was compared.", "properties": {"density": {"bar": "met", "least_change_taken_as_resolved": "12%"}, "Young's modulus": {"bar": "missed, with an error in a change of 21% (23% among films), against a bar of 11% and 64% for predicting no change", "least_change_taken_as_resolved": "26%"}, "refractive index": {"bar": "missed, with an error in a change of 4.1% among films, against a bar of 3.5% and 19% for predicting no change", "least_change_taken_as_resolved": "7%"}, "dielectric constant κ": {"bar": "missed, with an error in a change of 37% (45% among films), against a bar of 15% and 90% for predicting no change", "least_change_taken_as_resolved": "57%"}, "Tauc gap": {"bar": "missed, with an error in a change of 23%, against a bar of 9% and 39% for predicting no change", "least_change_taken_as_resolved": "26%"}, "mean bond length": {"bar": "missed, with an error in a change of 2.7% among films, against a bar of 2% and 22% for predicting no change", "least_change_taken_as_resolved": "4%"}, "mean coordination number": {"bar": "missed, with an error in a change of 13% (15% among films), against a bar of 10% and 69% for predicting no change", "least_change_taken_as_resolved": "17%"}}}, "atoms_in_the_cell": {"Al": 13, "O": 67, "Ta": 19}, "density_g_per_cm3": 6.357, "youngs_modulus_gpa": 106.091, "mean_coordination": 5.281, "mean_bond_length_angstrom": 1.917, "formation_energy_ev_per_atom": -3.087, "static_dielectric_constant": 12.759, "refractive_index": 1.938, "tauc_gap_ev": 4.766, "bulk_modulus_gpa": 75.448, "shear_modulus_gpa": 41.912, "electronic_dielectric_constant": 3.635, "hse06_gap_between_levels_at_gamma_ev": 4.738, "failures": [], "structure_from_the_learned_potential": {"cubic_cell_side_angstrom": 10.872, "positions_angstrom": {"Al": [[7.512, 3.501, 3.737], [8.18, 4.802, 8.208], [1.16, 6.519, 4.371], [10.577, 9.93, 2.316], [5.645, 5.959, 9.753], [3.482, 6.86, 2.406], [5.232, 2.426, 2.008], [4.822, 9.068, 5.33], [2.548, 1.768, 7.068], [3.578, 4.172, 0.297], [9.947, 8.153, 5.685], [10.347, 2.615, 7.634], [9.074, 3.509, 1.276]], "O": [[1.059, 2.923, 3.206], [8.664, 5.187, 6.584], [6.08, 1.223, 1.153], [4.805, 2.45, 6.511], [6.349, 3.801, 2.299], [0.83, 5.112, 5.349], [2.874, 6.506, 3.995], [5.815, 10.574, 5.689], [3.63, 3.089, 1.747], [6.371, 2.047, 8.458], [4.949, 1.735, 3.638], [10.072, 7.494, 7.368], [3.17, 8.107, 8.97], [5.048, 6.171, 2.897], [7.726, 10.871, 3.298], [5.733, 8.81, 3.824], [2.753, 5.774, 1.199], [0.01, 9.29, 9.297], [2.359, 6.319, 7.239], [8.335, 5.161, 1.37], [4.397, 9.049, 7.102], [3.225, 9.552, 4.651], [6.474, 7.066, 0.2], [2.857, 10.48, 10.43], [1.852, 10.034, 7.23], [10.082, 2.823, 5.918], [2.799, 0.622, 2.438], [9.004, 4.554, 3.671], [5.197, 5.058, 0.399], [0.827, 6.367, 9.653], [10.381, 9.921, 6.267], [8.413, 8.475, 9.55], [4.001, 5.455, 9.05], [9.525, 8.519, 2.654], [5.402, 9.78, 9.666], [8.907, 5.907, 9.312], [3.494, 3.884, 4.433], [4.74, 7.233, 5.656], [1.07, 9.269, 1.445], [8.329, 8.674, 5.119], [0.576, 6.139, 2.627], [8.421, 2.39, 2.498], [2.317, 1.286, 5.327], [4.346, 3.068, 9.908], [10.676, 4.089, 0.917], [7.539, 7.023, 2.784], [4.739, 5.097, 6.778], [0.896, 8.171, 5.114], [8.385, 2.4, 0.061], [3.722, 8.457, 1.724], [0.316, 4.19, 7.934], [0.495, 10.525, 3.768], [9.703, 0.147, 1.316], [3.624, 0.788, 8.036], [8.869, 3.204, 8.481], [0.888, 1.493, 7.818], [2.858, 3.428, 7.711], [9.921, 6.707, 4.499], [5.797, 7.269, 8.596], [7.204, 9.43, 1.361], [6.494, 4.652, 8.789], [1.963, 4.274, 10.343], [10.202, 6.865, 0.672], [7.422, 2.292, 5.037], [7.699, 0.018, 10.294], [6.308, 4.663, 4.603], [9.402, 0.852, 8.205]], "Ta": [[4.91, 3.51, 8.218], [2.735, 9.989, 1.335], [7.898, 0.696, 1.517], [1.886, 4.967, 8.452], [6.89, 8.935, 10.453], [2.646, 2.337, 3.546], [9.486, 6.574, 2.535], [3.745, 9.928, 8.735], [6.463, 5.688, 1.713], [7.502, 8.975, 3.502], [4.624, 5.35, 4.865], [5.798, 1.473, 5.279], [0.862, 5.574, 0.646], [9.928, 4.578, 5.366], [7.952, 1.607, 9.261], [10.009, 7.386, 9.195], [4.169, 7.082, 7.584], [1.561, 10.019, 5.202], [0.095, 10.499, 7.924]]}}, "structure_relaxed_by_dft": {"cubic_cell_side_angstrom": 10.828, "positions_angstrom": {"Al": [[7.508, 3.474, 3.716], [8.15, 4.781, 8.18], [1.157, 6.503, 4.365], [10.528, 9.891, 2.309], [5.644, 5.93, 9.742], [3.479, 6.87, 2.381], [5.196, 2.384, 2.0], [4.801, 9.042, 5.309], [2.547, 1.787, 7.021], [3.574, 4.15, 0.286], [9.905, 8.119, 5.682], [10.303, 2.586, 7.604], [9.052, 3.471, 1.261]], "O": [[1.02, 2.968, 3.2], [8.619, 5.153, 6.554], [6.034, 1.177, 1.143], [4.744, 2.445, 6.443], [6.324, 3.74, 2.28], [0.868, 5.092, 5.353], [2.87, 6.529, 3.976], [5.823, 10.511, 5.671], [3.605, 3.077, 1.74], [6.347, 2.036, 8.34], [4.909, 1.701, 3.624], [10.061, 7.446, 7.35], [3.13, 8.082, 8.936], [5.017, 6.154, 2.887], [7.679, 0.001, 3.294], [5.68, 8.765, 3.787], [2.765, 5.75, 1.191], [0.021, 9.24, 9.305], [2.381, 6.306, 7.184], [8.326, 5.126, 1.379], [4.39, 9.041, 7.092], [3.209, 9.537, 4.626], [6.472, 7.005, 0.246], [2.696, 10.459, 10.34], [1.869, 10.013, 7.208], [10.056, 2.78, 5.88], [2.742, 0.639, 2.411], [8.994, 4.531, 3.66], [5.187, 5.016, 0.404], [0.848, 6.341, 9.613], [10.336, 9.881, 6.276], [8.365, 8.424, 9.491], [3.992, 5.452, 9.021], [9.479, 8.488, 2.661], [5.3, 9.767, 9.698], [8.888, 5.855, 9.3], [3.491, 3.887, 4.397], [4.751, 7.226, 5.652], [1.077, 9.193, 1.49], [8.283, 8.62, 5.118], [0.587, 6.087, 2.619], [8.396, 2.356, 2.48], [2.288, 1.298, 5.295], [4.337, 3.044, 9.864], [10.646, 4.037, 0.876], [7.518, 6.974, 2.805], [4.758, 5.086, 6.759], [0.892, 8.157, 5.096], [8.323, 2.379, 0.052], [3.743, 8.442, 1.655], [0.299, 4.176, 7.884], [0.443, 10.517, 3.766], [9.665, 0.124, 1.262], [3.626, 0.835, 8.01], [8.829, 3.182, 8.443], [0.904, 1.496, 7.791], [2.855, 3.439, 7.663], [9.914, 6.668, 4.496], [5.789, 7.306, 8.655], [7.186, 9.359, 1.347], [6.472, 4.64, 8.763], [1.972, 4.243, 10.284], [10.185, 6.846, 0.676], [7.397, 2.304, 5.039], [7.626, 10.813, 10.214], [6.309, 4.678, 4.536], [9.382, 0.846, 8.182]], "Ta": [[4.891, 3.486, 8.168], [2.712, 9.962, 1.302], [7.856, 0.656, 1.487], [1.868, 4.965, 8.406], [6.821, 8.866, 10.383], [2.611, 2.354, 3.517], [9.459, 6.541, 2.527], [3.683, 9.927, 8.705], [6.444, 5.631, 1.744], [7.459, 8.931, 3.492], [4.616, 5.358, 4.844], [5.785, 1.456, 5.255], [0.879, 5.531, 0.646], [9.921, 4.55, 5.358], [7.906, 1.589, 9.208], [9.973, 7.355, 9.181], [4.162, 7.081, 7.582], [1.542, 10.009, 5.182], [0.108, 10.457, 7.932]]}}, "run_times": ["melt and quench on the learned potential PET-MAD-S 1.6 (with VASP's single points, to correct its pressure), 6 runs (98 to 99 atoms): 3,895 to 5,531 s each on 4 vCPUs (Intel Xeon).", "r²SCAN+rVV10 relaxation in VASP, 6 runs (98 to 99 atoms): 377 to 1,329 s each on 16 vCPUs (AMD EPYC, Intel Xeon).", "r²SCAN response to a field in VASP, 4 runs (99 atoms): 1,752 to 2,695 s each on 16 vCPUs (AMD EPYC).", "r²SCAN+rVV10 force constants in VASP, 4 runs (99 atoms): 688 to 1,130 s each on 16 vCPUs (AMD EPYC).", "r²SCAN+rVV10 elastic constants in VASP, 6 runs (98 to 99 atoms): 780 to 1,832 s each on 16 vCPUs (AMD EPYC, Intel Xeon).", "HSE06 levels in VASP, 4 runs (99 atoms): 171 to 232 s each on 16 vCPUs (AMD EPYC, Intel Xeon).", "r²SCAN optical spectrum in VASP, 4 runs (99 atoms): 556 to 743 s each on 16 vCPUs (AMD EPYC, Intel Xeon).", "r²SCAN response to a field in VASP (again, by damped steps, as the Born charges had missed their sum rule) (99 atoms): 4,012 s on 16 vCPUs (AMD EPYC)."]}